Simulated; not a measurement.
{"formula": "Y8CAs3Te4", "space_group": "R-3m", "property": "electric field gradients and quadrupole couplings", "method": {"name": "r²SCAN+rVV10", "program": "dft", "known_error": "In our tests on 74 crystals, 83 quadrupole couplings of various elements lay typically 10% from the measured ones, and within 25% four times in five, though small ones can be far off."}, "notes": ["The gradients are for atoms at rest. Vzz is the tensor's principal value of largest size. A coupling is the size of eQVzz/h, for the isotope's tabulated quadrupole moment Q (Stone, IAEA, INDC(NDS)-0833, 2021). A site's number counts its element's sites in the structure's order.", "Spin–orbit coupling is left out, which can move the gradients at and beside Te. In our tests it moved some heavy elements' by next to nothing, and Bi's in Bi₂Se₃ by over half."], "caution": "Some of these results are doubtful; see the notes after them.", "structure": {"cell": {"a": 8.216, "c": 21.005}, "sites": [["Y", "6c", 0, 0, 0.2603], ["Y", "18h", 0.1539, 0.8461, 0.0685], ["C", "3a", 0, 0, 0], ["As", "9e", 0.5, 0, 0], ["Te", "3b", 0, 0, 0.5], ["Te", "9d", 0.5, 0, 0.5]], "relaxed_in": "r²SCAN+rVV10", "starting_structure": "a calculated one from the Alexandria database"}, "values": {"sites": {"Y1": {"Vzz_1e21_V_per_m2": 0.85, "asymmetry": 0.0}, "Y2": {"Vzz_1e21_V_per_m2": -1.2, "asymmetry": 0.45}, "C": {"Vzz_1e21_V_per_m2": 0.16, "asymmetry": 0.0}, "As": {"Vzz_1e21_V_per_m2": -1.35, "asymmetry": 0.03, "Vzz_axis": "at 48° to its shortest bond (to Y)", "isotope": "75As", "quadrupole_coupling_size_MHz": 10.2, "highest_NQR_line_MHz": 5.08}, "Te1": {"Vzz_1e21_V_per_m2": 3.53, "asymmetry": 0.0}, "Te2": {"Vzz_1e21_V_per_m2": -5.91, "asymmetry": 0.99}}}, "ground_state": {"method": "r²SCAN+rVV10", "program": "dft", "energy_above_hull_meV_per_atom": 22, "magnetic_order": "none"}, "notes_on_the_results": {"notes": ["Among the atoms of As, Vzz lies along 3 different directions.", "By Löwdin's projections, As's p orbital along the axis of Vzz holds 1.36 electrons, and the two across it 1.35 each on average. These counts move charge from anions to cations, so they compare only between sites with like neighbours, and to about 0.03 electron. In our tests an imbalance of under 0.2 electron followed the gradient poorly.", "At Y1, Y2, C, Te1 and Te2, a coarser mesh of k-points may change the gradient by up to a quarter, or by 0.04 × 10²¹ V/m² where it is small.", "Where the asymmetry is near 1, Vzz's sign and axis say little."]}, "run_times": {"this_property": ["r²SCAN+rVV10 single point with electric field gradients, 2 runs (16 atoms): 15 s (8×8×8 k-mesh) and 21 s (6×6×6 k-mesh) on 16 vCPUs.", "r²SCAN+rVV10 single point (16 atoms, 8×8×8 k-mesh): 24 s on 16 vCPUs (AMD EPYC).", "Together these used 16 vCPU-minutes."]}}